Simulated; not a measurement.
{"material": "amorphous SiO₂/largely crystalline HfO₂ with an oxide layer of 50% Mg and 50% Nb, at 10.9×10¹⁴ cations/cm²", "family": "thinner and thicker dipole layers between amorphous silica and largely crystalline hafnia", "design": {"dopant": "Mg", "codopant": "Nb", "share": 50, "cations": 12}, "added_cations_1e14_per_cm2": {"Mg": 5.44, "Nb": 5.44}, "method": "Learned potentials made this structure. NEP89 quenched the two films, and PET-MAD relaxed them, and then, with every mass set to 25 u, melted the middle of the stack at 5000 K, held it at 3200 K for 4.5 ps, cooled it to 1400 K in 9 ps and then to 100 K, and relaxed it. r²SCAN at 500 eV (PAW, Γ point, dipole correction) then relaxed it for up to 12 steps, towards 0.12 eV/Å. Atoms tagged 0 stayed where the potentials put them, and those tagged 2 moved as one body. The undoped stacks' and crystalline oxides' values were calculated beforehand in the DFT code, with the same PAW files. A threshold shift is the vacuum step of a blank, which is the same stack with a layer of HfO₂, less this stack's. The blank's layer has as many cations as this one. What HSE06 adds to the blank is taken from a blank with eight. No cell was tested for whether bonds still join the silica to the hafnia.", "check_against_measurements": "At this dose the method failed its check. With La, Al and Y, mean shifts from the blank were 0.37 V off, where predicting no shift gives 0.29, though the three came out in the measured order. From the stack with no layer, which wasn't the check's zero, they were 0.20 V off. The measured values were interpolated or scaled from other doses, and the other elements and quantities are unchecked at this one. Measured with Mg alone, in other stacks: −0.2 V (Ritzenthaler et al., ICICDT 2015) and −0.5 V (Sato et al., VLSI Symposium 2008), both at unknown doses. No measured shift was compared for Nb.", "limits": "There is no silicon channel, gate metal or fixed charge, and the layer was put at the interface by hand. The potentials have no explicit long-range electrostatics. PET-MAD's energies favour large dipoles more than r²SCAN's do, so it probably exaggerates differences between layers. The slab's free faces can set its gap. The melt's height is fixed by an assumed volume for each oxide, which the added thickness mostly repeats.", "note": "This is one small glass. Its step scatters from glass to glass by 0.6 to 1.2 V, depending on the layer, so only the mean of many is a prediction. A state's shares are as the DFT code divides it among the atoms, and another division would give other shares.", "zero_of_the_shifts": "The blank only adds HfO₂ to HfO₂, which should shift nothing, yet its vacuum step lies 0.41 ± 0.05 V from that of the stack with no layer, for an unknown cause. So the zero of these shifts is unsure by about that much, and those from the blank were mostly more negative than the measured ones. This layer's mean shift is negative from the blank and positive from the stack with no layer, so the calculation doesn't show which way it moves a threshold.", "threshold_shift_of_all_cells_V": {"mean": -0.16, "standard_error": 0.075, "cells": 128, "mean_from_the_stack_with_no_layer": 0.25}, "r2SCAN": {"vacuum_step_hafnia_less_silica_eV": -2.0, "slab_gap_eV": 3.108, "highest_filled_state_shares": {"Si": 0.03, "O": 0.94, "Hf": 0.0, "Mg": 0.01, "Nb": 0.01}, "lowest_empty_state_shares": {"Si": 0.0, "O": 0.3, "Hf": 0.05, "Mg": 0.0, "Nb": 0.65}, "threshold_shift_V": 0.546, "largest_force_left_eV_per_angstrom": 0.092, "dopants": {"Mg": {"effective_coordination_number": 4.19, "oxygen_bond_angstrom": 2.005, "share_of_its_oxygens_on_Si": 0.5, "share_of_its_oxygens_on_Hf": 0.14}, "Nb": {"effective_coordination_number": 4.79, "oxygen_bond_angstrom": 1.951, "share_of_its_oxygens_on_Si": 0.18, "share_of_its_oxygens_on_Hf": 0.5}}, "Si_O_Si_bridges": 42, "oxygens_on_one_Si": 12, "O_O_bonds": 0}, "structure_from_the_learned_potentials": {"cell_angstrom": [10.5, 10.5, 30.0], "elements": "Si O O O O Si O Si O O O O O O O O Si O O O O Si Si O Si Si Si Si O O O O O O O O O Si O O O Si Si O O O Si O Si Si Si Si O O Si O O O O O O O Si Si O O Si Si O Si O O O O O O O Hf O O O O O O Hf Hf Hf Hf Hf Hf Hf O O Hf Hf Hf Hf Hf Hf Hf Hf Hf Hf O O O O O Hf O O O Hf O O Hf O O O O O O O O O O O O O Hf O O Hf O O O O O Hf O O O O O O O O Mg O O Mg O O O Nb O Nb O Nb Mg O Nb O O O O O O O Nb O O Mg Mg Mg Nb O", "tags": "000001100110010111111111100010001000000110111110011101001001010011111110221112121112121112222121111112212212211121221112221222122211222211122112111111111111111111111111111111111", "positions_angstrom": [[9.438, 1.567, 7.341], [3.667, 6.087, 7.5], [10.252, 8.343, 5.72], [7.912, 2.169, 7.494], [0.241, 3.894, 8.622], [0.788, 9.032, 11.633], [4.063, 9.512, 13.295], [0.986, 3.529, 7.249], [6.335, 0.138, 7.255], [7.05, 6.186, 11.545], [4.488, 10.389, 10.718], [3.45, 8.221, 9.024], [4.907, 9.695, 5.364], [8.836, 4.284, 10.54], [9.073, 8.654, 8.22], [9.879, 5.974, 12.861], [8.831, 5.315, 13.946], [6.76, 0.963, 11.6], [0.765, 5.298, 10.755], [3.772, 6.795, 14.797], [2.411, 8.875, 11.432], [6.338, 7.298, 10.636], [5.12, 9.78, 14.524], [0.483, 8.972, 13.224], [10.05, 4.916, 9.682], [6.342, 1.71, 7.611], [2.511, 9.424, 8.434], [1.383, 8.343, 5.924], [10.397, 8.084, 10.6], [2.467, 2.821, 7.371], [5.47, 8.047, 7.304], [5.261, 2.635, 6.794], [8.166, 9.75, 13.184], [9.355, 0.16, 6.56], [1.267, 4.969, 6.575], [10.402, 2.577, 6.485], [9.43, 6.233, 8.96], [3.481, 10.419, 5.775], [10.253, 1.352, 8.735], [1.76, 10.38, 9.432], [5.567, 6.615, 9.378], [2.72, 5.62, 6.254], [4.79, 3.916, 11.457], [4.645, 4.509, 13.018], [5.848, 1.681, 9.191], [5.171, 8.056, 11.471], [0.867, 5.598, 12.399], [7.583, 8.795, 5.975], [6.082, 9.27, 6.44], [5.419, 1.227, 10.697], [4.002, 9.185, 11.702], [9.16, 7.767, 9.548], [2.229, 6.995, 5.49], [1.257, 2.223, 10.674], [9.071, 9.065, 6.631], [2.196, 9.582, 5.205], [3.126, 4.325, 15.567], [1.453, 8.596, 7.53], [3.56, 4.339, 5.587], [7.681, 8.105, 10.169], [3.37, 10.364, 7.416], [1.951, 6.661, 12.984], [4.518, 7.212, 8.313], [3.714, 2.834, 6.274], [6.006, 0.57, 14.097], [7.853, 4.368, 13.043], [7.28, 0.6, 13.102], [7.572, 4.66, 11.496], [1.714, 4.276, 12.878], [0.687, 0.953, 10.01], [6.325, 3.833, 10.953], [3.457, 1.497, 5.344], [0.292, 9.698, 22.768], [3.796, 1.924, 22.977], [3.199, 8.889, 18.919], [0.35, 8.343, 19.318], [9.122, 1.692, 17.115], [7.295, 0.451, 24.357], [5.543, 3.27, 21.131], [7.291, 9.697, 22.77], [2.202, 3.304, 21.014], [5.385, 8.52, 20.836], [8.957, 3.277, 21.093], [5.543, 6.858, 24.788], [7.356, 4.638, 20.666], [3.794, 0.45, 24.356], [8.951, 1.881, 19.219], [7.283, 9.938, 20.66], [2.031, 7.202, 19.494], [2.043, 8.289, 23.253], [9.044, 3.042, 23.273], [9.042, 4.416, 24.742], [2.045, 1.601, 24.792], [9.109, 7.238, 19.436], [5.544, 8.288, 23.253], [0.214, 9.92, 20.589], [2.186, 2.293, 19.035], [5.583, 1.993, 19.531], [3.008, 10.073, 17.276], [3.873, 4.748, 20.739], [3.651, 9.993, 20.612], [7.293, 5.708, 24.367], [3.793, 5.708, 24.367], [3.934, 6.184, 19.219], [9.043, 6.857, 24.788], [5.542, 9.662, 24.72], [9.054, 8.567, 21.136], [2.041, 4.416, 24.741], [5.544, 3.04, 23.273], [5.451, 0.561, 20.964], [9.066, 5.776, 20.851], [9.0, 0.603, 20.871], [0.293, 5.707, 24.366], [9.272, 4.342, 17.147], [3.791, 4.448, 22.788], [0.294, 0.451, 24.356], [7.137, 0.772, 19.097], [9.135, 9.39, 16.015], [2.264, 6.494, 17.445], [0.292, 4.449, 22.786], [5.543, 4.416, 24.741], [7.294, 4.45, 22.786], [2.114, 8.575, 21.16], [0.294, 1.926, 22.977], [9.046, 9.661, 24.721], [2.042, 6.857, 24.786], [10.459, 1.089, 15.099], [3.794, 7.172, 22.971], [0.292, 7.171, 22.969], [9.044, 8.287, 23.253], [0.688, 6.248, 15.4], [7.212, 3.311, 19.039], [2.045, 3.04, 23.273], [9.044, 1.6, 24.795], [7.293, 7.171, 22.97], [7.295, 1.926, 22.978], [1.754, 1.092, 17.457], [8.378, 1.68, 13.69], [0.312, 4.472, 20.679], [5.546, 1.6, 24.795], [2.045, 9.663, 24.721], [2.074, 5.796, 20.952], [7.418, 8.455, 19.279], [3.789, 9.696, 22.768], [5.674, 5.809, 20.902], [4.052, 3.542, 18.974], [10.102, 0.172, 18.702], [7.211, 4.535, 17.346], [8.066, 6.414, 14.804], [4.434, 2.315, 11.431], [1.471, 7.915, 14.621], [0.243, 2.849, 19.413], [6.082, 8.536, 14.871], [7.206, 3.161, 15.868], [3.202, 5.264, 13.963], [1.889, 3.946, 17.815], [5.8, 7.245, 19.309], [0.375, 5.822, 19.118], [0.094, 5.662, 17.033], [2.158, 3.759, 10.889], [5.306, 5.235, 16.939], [10.362, 0.019, 16.66], [9.706, 4.119, 14.672], [4.256, 10.196, 15.823], [1.444, 9.275, 16.269], [5.359, 7.816, 17.677], [1.911, 0.608, 20.445], [3.959, 0.901, 18.864], [9.447, 7.037, 17.422], [8.828, 2.613, 15.409], [3.744, 4.7, 10.584], [0.112, 0.04, 11.302], [8.029, 8.389, 14.641], [9.938, 0.192, 13.381], [5.474, 6.987, 15.865], [3.44, 5.004, 17.386], [7.3, 5.972, 18.944]]}, "structure_after_r2SCAN": {"cell_angstrom": [10.5, 10.5, 30.0], "elements": "Si O O O O Si O Si O O O O O O O O Si O O O O Si Si O Si Si Si Si O O O O O O O O O Si O O O Si Si O O O Si O Si Si Si Si O O Si O O O O O O O Si Si O O Si Si O Si O O O O O O O Hf O O O O O O Hf Hf Hf Hf Hf Hf Hf O O Hf Hf Hf Hf Hf Hf Hf Hf Hf Hf O O O O O Hf O O O Hf O O Hf O O O O O O O O O O O O O Hf O O Hf O O O O O Hf O O O O O O O O Mg O O Mg O O O Nb O Nb O Nb Mg O Nb O O O O O O O Nb O O Mg Mg Mg Nb O", "tags": "000001100110010111111111100010001000000110111110011101001001010011111110221112121112121112222121111112212212211121221112221222122211222211122112111111111111111111111111111111111", "positions_angstrom": [[9.438, 1.567, 7.341], [3.667, 6.087, 7.5], [10.252, 8.343, 5.72], [7.912, 2.169, 7.494], [0.241, 3.894, 8.622], [0.82, 8.919, 11.568], [4.08, 9.433, 13.245], [0.986, 3.529, 7.249], [6.335, 0.138, 7.255], [7.065, 6.103, 11.544], [4.568, 10.274, 10.667], [3.45, 8.221, 9.024], [4.907, 9.695, 5.364], [8.728, 4.199, 10.403], [9.073, 8.654, 8.22], [9.781, 5.899, 12.962], [8.671, 5.096, 13.888], [6.832, 0.915, 11.529], [0.61, 5.256, 10.768], [3.87, 6.464, 14.749], [2.439, 8.81, 11.379], [6.351, 7.224, 10.628], [5.215, 9.596, 14.411], [0.484, 8.805, 13.143], [9.968, 4.884, 9.642], [6.342, 1.71, 7.611], [2.511, 9.424, 8.434], [1.383, 8.343, 5.924], [10.423, 7.999, 10.543], [2.467, 2.821, 7.371], [5.47, 8.047, 7.304], [5.261, 2.635, 6.794], [8.213, 9.598, 13.009], [9.355, 0.16, 6.56], [1.267, 4.969, 6.575], [10.402, 2.577, 6.485], [9.43, 6.233, 8.96], [3.481, 10.419, 5.775], [10.253, 1.352, 8.735], [1.783, 10.399, 9.429], [5.561, 6.574, 9.368], [2.72, 5.62, 6.254], [4.656, 3.787, 11.266], [4.424, 4.461, 12.771], [5.85, 1.652, 9.177], [5.188, 7.957, 11.479], [0.751, 5.491, 12.404], [7.583, 8.795, 5.975], [6.082, 9.27, 6.44], [5.46, 1.136, 10.664], [4.028, 9.101, 11.656], [9.157, 7.749, 9.528], [2.229, 6.995, 5.49], [1.142, 2.151, 10.782], [9.071, 9.065, 6.631], [2.196, 9.582, 5.205], [3.274, 3.826, 15.368], [1.453, 8.596, 7.53], [3.56, 4.339, 5.587], [7.685, 8.046, 10.175], [3.37, 10.364, 7.416], [1.914, 6.534, 12.838], [4.518, 7.212, 8.313], [3.714, 2.834, 6.274], [6.117, 0.388, 14.016], [7.84, 4.12, 12.894], [7.372, 0.48, 13.001], [7.483, 4.549, 11.384], [1.549, 4.131, 12.806], [0.657, 0.905, 10.016], [6.202, 3.84, 10.79], [3.457, 1.497, 5.344], [0.428, 8.932, 22.516], [3.933, 1.158, 22.724], [3.322, 8.184, 18.662], [0.468, 7.637, 19.035], [9.116, 1.032, 16.987], [7.431, -0.314, 24.105], [5.679, 2.533, 20.91], [7.427, 8.931, 22.518], [2.365, 2.572, 20.787], [5.528, 7.775, 20.53], [9.078, 2.545, 20.856], [5.679, 6.092, 24.536], [7.495, 3.928, 20.443], [3.931, -0.316, 24.103], [9.069, 1.192, 19.065], [7.418, 9.187, 20.405], [2.139, 6.484, 19.23], [2.18, 7.523, 23.0], [9.18, 2.276, 23.02], [9.178, 3.65, 24.49], [2.181, 0.836, 24.54], [9.257, 6.498, 19.158], [5.68, 7.522, 23.0], [0.338, 9.185, 20.348], [2.338, 1.622, 18.85], [5.713, 1.257, 19.327], [3.117, 9.451, 17.08], [4.021, 4.048, 20.5], [3.766, 9.258, 20.372], [7.429, 4.942, 24.115], [3.929, 4.943, 24.114], [4.063, 5.53, 19.004], [9.179, 6.091, 24.536], [5.678, 8.897, 24.467], [9.191, 7.796, 20.871], [2.178, 3.65, 24.489], [5.681, 2.274, 23.021], [5.58, -0.19, 20.738], [9.209, 5.058, 20.61], [9.133, -0.147, 20.676], [0.429, 4.942, 24.113], [9.546, 3.511, 17.08], [3.928, 3.682, 22.535], [0.43, -0.314, 24.104], [7.274, 0.058, 18.902], [9.325, 8.879, 15.72], [2.326, 5.774, 17.257], [0.429, 3.684, 22.534], [5.679, 3.65, 24.489], [7.43, 3.684, 22.534], [2.243, 7.825, 20.912], [0.43, 1.16, 22.725], [9.182, 8.895, 24.468], [2.178, 6.092, 24.534], [10.56, 0.792, 15.028], [3.93, 6.406, 22.719], [0.429, 6.405, 22.717], [9.18, 7.521, 23.001], [1.127, 5.639, 15.107], [7.331, 2.607, 18.841], [2.182, 2.274, 23.02], [9.181, 0.834, 24.542], [7.429, 6.405, 22.718], [7.432, 1.16, 22.726], [1.834, 0.44, 17.292], [8.532, 1.503, 13.59], [0.445, 3.772, 20.418], [5.683, 0.835, 24.543], [2.181, 8.897, 24.469], [2.184, 5.049, 20.672], [7.579, 7.736, 18.998], [3.925, 8.931, 22.516], [5.824, 5.08, 20.634], [4.232, 2.856, 18.758], [10.206, -0.516, 18.486], [7.3, 3.865, 17.233], [7.742, 6.136, 14.688], [4.466, 2.174, 11.427], [1.39, 7.607, 14.453], [0.392, 2.122, 19.226], [6.137, 8.305, 14.644], [7.31, 2.563, 15.758], [3.063, 5.052, 13.936], [2.069, 3.242, 17.612], [5.93, 6.532, 18.988], [0.459, 5.101, 18.834], [0.312, 4.953, 16.681], [1.975, 3.741, 10.784], [5.469, 4.592, 16.825], [10.474, -0.472, 16.483], [9.576, 4.076, 14.789], [4.428, 9.933, 15.779], [1.543, 8.744, 16.06], [5.534, 7.172, 17.379], [2.026, -0.138, 20.234], [4.054, 0.214, 18.685], [9.658, 6.282, 17.044], [9.015, 2.253, 15.434], [3.622, 4.427, 10.279], [0.108, -0.088, 11.254], [8.054, 8.16, 14.349], [9.99, 0.039, 13.254], [5.781, 6.535, 15.453], [3.62, 4.328, 17.171], [7.481, 5.272, 18.69]]}, "run_times": ["melt and quench of 2 cells with the learned potential PET-MAD, 64 runs (177 atoms): 2,523 to 6,088 s each on 4 vCPUs (AMD EPYC, Intel Xeon).", "r²SCAN relaxation, 128 runs (177 atoms): 108 to 919 s each on 16 vCPUs (AMD EPYC, Intel Xeon).", "HSE06 single point, 4 runs (177 atoms): 481 to 632 s each on 16 vCPUs (AMD EPYC)."]}